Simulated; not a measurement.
{"formula": "SnS2", "space_group": "P6_3mc", "property": "dielectric response", "method": {"name": "r²SCAN perturbation theory for the field, and r²SCAN+rVV10 finite displacements for the vibrations, at 0 K", "program": "dft", "known_error": "In our tests against measurements, in r²SCAN, electronic permittivities of main-group and closed-shell compounds were typically 4% too high (65 crystals), and static ones under 20 were 4% off (85, mostly measured at room temperature)."}, "notes": ["The indices and the reflectance, at normal incidence, hold well below the gap and above the vibrations, and the polarisability is by Clausius and Mossotti's relation. A single permittivity is a mean over directions, and the single index and the reflectance follow from the mean electronic permittivity. The principal indices are listed lowest first, and the birefringence is their spread.", "Tensors have x along a and y in the plane of a and b, and a Born tensor is that of the atom at its site's listed position, with a row for each direction of the field. An element's sites are numbered in the structure's order.", "The listed frequencies are harmonic, at Γ and transverse, with each degenerate set given once. Stability away from Γ wasn't calculated.", "The static permittivity is for a cell that keeps its shape, so it leaves out any part from a piezoelectric strain.", "The values leave out spin–orbit coupling.", "The remaining notes are on the crystal's structure and ground state.", "The gap in r²SCAN+rVV10 is typically 20 to 30% too narrow, by our tests."], "values": {"static_permittivity": 13.0, "electronic_permittivity": 6.65, "ionic_permittivity": 6.34, "refractive_index": 2.58, "principal_refractive_indices": [2.257, 2.726, 2.726], "birefringence": 0.469, "reflectance_below_the_gap": 0.195, "electronic_polarisability_Å3_per_formula_unit": 10.8, "static_permittivity_tensor": [[16.7, 0, 0], [0, 16.7, 0], [0, 0, 5.54]], "electronic_permittivity_tensor": [[7.43, 0, 0], [0, 7.43, 0], [0, 0, 5.09]], "born_charges_e": [{"site": "Sn", "mean": 3.83, "tensor": [[4.87, 0, 0], [0, 4.87, 0], [0, 0, 1.76]]}, {"site": "S1", "mean": -1.91, "tensor": [[-2.42, 0, 0], [0, -2.42, 0], [0, 0, -0.89]]}, {"site": "S2", "mean": -1.92, "tensor": [[-2.44, 0, 0], [0, -2.44, 0], [0, 0, -0.87]]}], "infrared_active_frequencies_cm-1": [206, 209, 317, 344], "permittivity_that_each_adds": [0.77, 5.42, 0.0, 0.15], "other_optical_frequencies_cm-1": [27, 46, 199, 215, 313, 362], "highest_polar_longitudinal_frequency_cm-1": 359}, "measured": ["Measured on SnS2 (P-3m1): electronic permittivity 7.6 (in the basal plane, infrared reflectivity).", "Measured on SnS2 (P-3m1): electronic permittivity 7.6 (in the basal plane).", "Measured on SnS2 (P-3m1): electronic permittivity 5.7 (along c).", "Measured on SnS2 (P-3m1): highest zone-centre phonon 339 cm⁻¹ (single crystal, room-temperature far-infrared reflectivity).", "Measured on SnS2 (P-3m1): refractive index 2.85 (at 589 nm, middle principal value).", "Measured on SnS2 (CdI2 type, P-3m1): refractive index 2.72 (single crystal, at 2100 nm, in the basal plane, 300 K, reflectivity).", "Measured on SnS2 (P-3m1): refractive index 2.85 (in the basal plane).", "Measured on SnS2 (CdI2 type, P-3m1): size of the birefringence 0.69 (single crystal, at 690 nm).", "Measured on SnS2 (P-3m1): static permittivity 6.2 (along c).", "Measured on SnS2 (P-3m1): static permittivity 6.2 (along c, infrared reflectivity)."], "structure": {"cell": {"a": 3.661, "c": 11.942}, "sites": [["Sn", "2b", "1/3", "2/3", 0], ["S", "2a", 0, 0, 0.1227], ["S", "2b", "1/3", "2/3", 0.3774]], "relaxed_in": "r²SCAN+rVV10", "starting_structure": "a calculated one from the Materials Project"}, "ground_state": {"method": "r²SCAN+rVV10", "program": "dft", "energy_above_hull_meV_per_atom": 0, "magnetic_order": "none"}, "notes_on_the_results": {"notes": ["Of the 6.34 that the ions add to the mean permittivity, 5.42 comes from the vibration at 209 cm⁻¹ (kinetic energy 69% S and 31% Sn) and 0.77 from that at 206 cm⁻¹ (96% S). The polar vibrations' mean frequency, weighted by what each adds and taken over inverse squares, is 210 cm⁻¹.", "The lowest optical vibration's kinetic energy is 68% Sn and 32% S, and the highest one's 66% S and 34% Sn."]}, "run_times": {"this_property": ["r²SCAN+rVV10 finite-difference Γ-point phonons with their ground state (6 atoms, 192 k-points): 71 s on 16 vCPUs (Intel Xeon).", "r²SCAN DFPT permittivity and Born charges with their ground state (6 atoms, 192 k-points, 256-point k-mesh for the field's response in a reduced basis): 2.5 min on 4 vCPUs (AMD EPYC).", "Together these used 29 vCPU-minutes."]}}